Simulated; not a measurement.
{"material": "amorphous Zn₄₈In₃₉Sn₁₃ oxide", "nominal_atomic_percent": {"In": 16.77, "O": 56.99, "Sn": 5.59, "Zn": 20.65}, "how_its_cells_were_made": "The learned potential PET-MAD-S 1.6 cooled 6 melts of about 100 atoms (starting temperature 2800 to 3100 K) at 61 to 68 K/ps, with its pressure corrected to DFT's, to 45% of their starting temperature, and then to 300 K in a few ps. VASP, in r²SCAN+rVV10 without spin, then relaxed each glass's atoms and volume at 0 K. Springs kept the hot anions from pairing. So fast a quench leaves more disorder than a real glass has, and the composition may really crystallise or unmix.", "cell": "Number 6 of 6. One cell's values scatter about the glass's.", "atoms_in_the_cell": {"In": 16, "O": 57, "Sn": 6, "Zn": 21}, "structure": {"method": "A learned potential's quench, last relaxed in r²SCAN+rVV10 by our DFT code.", "cubic_cell_side_angstrom": 10.805, "positions_angstrom": {"In": [[3.45, 7.31, 0.88], [5.13, 4.85, 10.68], [1.14, 9.45, 1.47], [10.23, 4.36, 7.85], [4.12, 9.81, 3.47], [1.37, 9.56, 5.56], [3.04, 1.91, 5.87], [1.4, 1.17, 3.23], [3.17, 1.81, 0.54], [8.08, 6.9, 8.64], [5.26, 4.47, 5.53], [8.27, 1.27, 8.06], [0.93, 7.51, 9.43], [10.3, 3.81, 2.44], [0.15, 1.81, 10.41], [6.2, 8.92, 0.32]], "O": [[0.82, 3.66, 9.44], [8.71, 1.44, 6.0], [2.46, 5.57, 4.29], [10.01, 7.27, 3.25], [6.46, 1.83, 9.06], [1.55, 9.29, 7.84], [2.26, 2.93, 4.0], [7.35, 2.1, 3.17], [4.91, 8.71, 1.89], [3.43, 6.45, 7.59], [2.7, 0.11, 1.99], [6.06, 2.79, 6.49], [10.2, 1.92, 3.42], [4.23, 0.9, 4.43], [7.57, 0.16, 0.74], [10.48, 8.23, 0.38], [7.66, 8.86, 9.63], [0.65, 9.93, 3.51], [3.59, 5.14, 1.36], [6.44, 7.72, 7.5], [0.53, 3.17, 6.58], [7.87, 7.58, 4.68], [10.41, 4.69, 4.37], [8.65, 3.31, 8.65], [7.75, 7.95, 1.47], [8.43, 10.29, 3.51], [2.22, 7.88, 2.39], [9.96, 7.96, 8.44], [4.96, 6.46, 5.22], [3.74, 3.63, 9.67], [2.31, 8.85, 10.45], [3.35, 8.88, 5.23], [6.38, 5.33, 8.85], [5.13, 3.8, 3.55], [1.34, 0.81, 5.45], [4.87, 9.84, 9.51], [6.03, 9.48, 4.45], [9.82, 0.39, 9.1], [9.34, 2.66, 0.85], [3.33, 3.88, 6.64], [2.28, 6.07, 10.07], [2.02, 0.86, 9.94], [8.97, 5.86, 10.3], [6.69, 3.74, 0.64], [7.34, 4.55, 4.86], [10.05, 9.35, 6.04], [5.13, 7.02, 10.45], [0.32, 5.51, 1.55], [8.49, 5.19, 2.46], [0.9, 5.83, 7.79], [1.11, 7.43, 5.44], [9.05, 5.89, 6.76], [4.98, 1.66, 1.31], [10.38, 0.16, 1.03], [3.59, 0.65, 7.49], [6.89, 10.77, 7.05], [1.4, 2.74, 1.27]], "Sn": [[8.81, 5.87, 4.55], [2.49, 4.68, 8.43], [9.38, 6.75, 1.31], [8.79, 0.96, 2.18], [2.95, 10.19, 8.97], [3.07, 6.94, 5.66]], "Zn": [[1.69, 4.62, 0.45], [6.2, 7.9, 5.6], [7.61, 2.68, 5.09], [6.87, 4.07, 2.61], [5.37, 1.19, 7.54], [5.31, 1.85, 3.2], [8.39, 4.03, 10.55], [6.48, 1.7, 0.17], [3.33, 4.29, 3.04], [9.78, 9.03, 4.09], [10.46, 7.27, 6.66], [9.13, 9.78, 10.63], [6.66, 3.62, 8.19], [10.49, 1.83, 5.52], [10.36, 9.82, 7.87], [5.05, 6.81, 8.48], [7.52, 10.6, 5.23], [7.15, 8.63, 3.11], [1.06, 6.64, 3.31], [6.34, 9.48, 8.28], [1.33, 4.26, 5.22]]}}, "density": {"method": "The volume that VASP's r²SCAN+rVV10 gave after the learned potential's quench.", "known_error": "It was 4% from the measured density (root mean square) in 45 oxide glasses and dense films.", "g_per_cm3": 6.36}, "thermal_conductivity": {"method": "Calculated by the harmonic theory of Allen and Feldman, in r²SCAN+rVV10 without spin, by our plane-wave PAW DFT code. That relaxed the cell's atoms again at its volume, to 0.003 eV/Å, and found its force constants by perturbation theory, at 500 eV and Γ. They were interpolated to 4×4×4 wavevectors, with the long-ranged forces of the Born charges. A mode's diffusivity sums its couplings to the others by the heat flux, and we gave that sum's delta function a Gaussian's standard deviation of 0.94 meV, which is four spacings of the lower half of the modes. The modes have Bose–Einstein statistics, and the structure is frozen at every temperature. Anharmonicity, the long free paths of sound waves, any electrons' heat and a film's interfaces are left out.", "known_error": "It usually reads low, and it failed its check on films. For about 55 bulk oxide glasses at room temperature, it gave a median 0.8 of the measured value, and 0.65 to 1.1 for eight in ten. About a quarter of those were measured as diffusivities, which we multiplied by our own heat capacities. For 19 oxide and nitride films the median was 0.8 too, but that range was 0.5 to 1.6, and it predicted the changes between one laboratory's films no better than assuming none. In–Zn and In–Ga–Zn oxides read 0.45 to 0.75, and no oxide of Hf or Zr could be checked. Other temperatures are nearly unchecked, and the cold values can be much lower still, as Si₃N₄'s was at 100 K.", "cautions": ["Some of these results are doubtful; see the notes after them."], "at_300_k_w_per_m_k": 0.795, "along_x_y_and_z_at_300_k_w_per_m_k": [0.779, 0.815, 0.791], "by_temperature_w_per_m_k": {"100 K": 0.464, "150 K": 0.6, "200 K": 0.691, "250 K": 0.753, "300 K": 0.795, "400 K": 0.845, "500 K": 0.872, "600 K": 0.888}, "notes_on_the_results": {"cautions": ["In this cell, the Bragg reflections are near or over our limit for a glass, so there may be some crystalline order."]}}, "dielectric_response": {"method": "Perturbation theory in r²SCAN+rVV10 by our DFT code, on a shifted 2×2×2 mesh, with the ions' part from the harmonic modes at Γ. One soft mode can dominate that part in a cell.", "known_error": "These weren't themselves checked against measurements. In 356 oxide cells both constants were a median 2% above those of a method in VASP, whose static constant erred by about 25% against measured oxides. That one was 1.6 to 1.8 times too high for five of nine films with much La or Zr, and only 0.4 to 0.6 of the four highest measured constants, those of Nb₂O₅, SrTa₂O₆, LaLuO₃ and a bismuth borate.", "electronic_dielectric_constant": 4.48, "static_dielectric_constant": 16.4, "mean_born_charges_e": {"In": 3.24, "O": -2.12, "Sn": 4.02, "Zn": 2.13}}, "run_times": ["r²SCAN+rVV10 relaxation, perturbation theory with a field and Allen–Feldman sums in our DFT code (100 atoms): 457 s on 16 vCPUs (AMD EPYC)."]}